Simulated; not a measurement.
{"formula": "UO3", "space_group": "P2_1", "property": "relaxed structure and ground state", "method": {"name": "SCAN", "program": "VASP 6.6.1", "in_general": "The crystal is relaxed with density functional theory in VASP, a plane-wave PAW code, using SCAN, a meta-GGA functional, with spin. DFT starts from a learned potential's guess (PET-MAD or PET-OMat) where that lies near the starting structure, and from the starting structure too where the guess goes far. A few collinear magnetic orders are tried wherever a moment survives, and the relaxation keeps the starting symmetry unless such an order lowers it. All this is at 0 K, for perfectly ordered crystals, without zero-point energy, spin–orbit coupling, a Hubbard U or long-range dispersion forces. VASP gives the energies, forces and stresses, and our own optimiser moves the atoms and the cell, with the stress corrected for the finite cutoff.", "caveats": ["In our first four compounds of uranium, SCAN in VASP lay unusually far from r²SCAN, by 0.6 to 0.9 eV per U and 3 to 5% in volume. We haven't checked whether that comes from the functional or from its PAW file, which was made for PBE."]}, "notes": ["Uranium has no stable isotope, so this crystal is radioactive."], "values": {"volume_Å3_per_atom": 15.1, "density_g_per_cm3": 7.86, "formation_energy_eV_per_atom": -3.101, "band_gap_eV": 1.79, "least_direct_gap_eV": 1.79, "magnetic_order": "none"}, "structure": {"cell": {"a": 4.058, "b": 14.138, "c": 10.55, "beta": 93.87}, "sites": [["U", "2a", -0.0005, 0, 0.005], ["U", "2a", 0.0781, 0.2474, 0.3144], ["U", "2a", 0.1957, 0.2482, 0.8028], ["U", "2a", 0.4318, 0.5174, 0.6866], ["U", "2a", 0.4328, 0.9771, 0.6995], ["O", "2a", -0.0062, 0.3825, 0.9226], ["O", "2a", -0.0075, 0.115, 0.9268], ["O", "2a", 0.0603, 0.4465, 0.2594], ["O", "2a", 0.0553, 0.2385, 0.1455], ["O", "2a", 0.0618, 0.0484, 0.2768], ["O", "2a", 0.1775, 0.7475, 0.2981], ["O", "2a", 0.1175, 0.2593, 0.4825], ["O", "2a", 0.4981, 0.4951, 0.493], ["O", "2a", 0.3582, 0.3829, 0.7094], ["O", "2a", 0.4237, 0.6585, 0.6649], ["O", "2a", 0.3527, 0.1122, 0.7134], ["O", "2a", 0.4255, 0.8355, 0.684], ["O", "2a", 0.472, 0.5297, 0.8862], ["O", "2a", 0.4728, 0.7482, 0.077], ["O", "2a", 0.4727, 0.9704, 0.8991]], "relaxed_in": "SCAN", "starting_structure": "a calculated one from the Materials Project", "before_relaxation": {"space_group": "P2_1", "cell": {"a": 4.075, "b": 14.51, "c": 10.486, "beta": 97.48}, "sites": [["U", "2a", 0.0026, 0, 0.0014], ["U", "2a", 0.1602, 0.2358, 0.343], ["U", "2a", 0.2017, 0.252, 0.8015], ["U", "2a", 0.3447, 0.516, 0.6656], ["U", "2a", 0.3854, 0.9759, 0.6992], ["O", "2a", 0.0043, 0.3843, 0.9243], ["O", "2a", 0.0177, 0.1187, 0.939], ["O", "2a", 0.0927, 0.455, 0.2278], ["O", "2a", 0.0971, 0.2404, 0.1706], ["O", "2a", 0.1527, 0.0534, 0.3279], ["O", "2a", 0.1982, 0.7441, 0.2976], ["O", "2a", 0.2248, 0.2359, 0.516], ["O", "2a", 0.2964, 0.496, 0.472], ["O", "2a", 0.3094, 0.3791, 0.7009], ["O", "2a", 0.3385, 0.6628, 0.6505], ["O", "2a", 0.3519, 0.1046, 0.7177], ["O", "2a", 0.3561, 0.8448, 0.6577], ["O", "2a", 0.4229, 0.5304, 0.8604], ["O", "2a", 0.4525, 0.7546, 0.0733], ["O", "2a", 0.4613, 0.9755, 0.9102]]}}, "notes_on_the_results": {"notes": ["Relaxed UO₃: space group P2_1, 40 atoms in the primitive cell, 15.10 Å³ per atom, 7.86 g/cm³", "Neighbours: U1 and U2 have 8 O (2 at 1.78 to 1.83, 4 at 2.32 to 2.42 and 2 at 2.84 to 2.94 Å, the nearest two 177 to 178° apart). U3 has 7 O (2 at 1.79, 4 at 2.25 to 2.47 and 1 at 2.82 Å, the nearest two 171° apart) [1 more O at 3.07 Å]. U4 and U5 have 6 O at 1.94 to 2.12 Å. O1, O2, O9 and O11 have 2 U (1 at 1.82 to 1.95 and 1 at 2.25 to 2.47 Å) (157 to 158° apart). O3 and O5 have 4 U (2 at 2.11 to 2.12 and 2 at 2.84 to 2.94 Å, the nearest two 146 to 148° apart). O4, O7 and O14 have 1 U at 1.78 to 1.79 Å. O6 has 2 U at 1.79 and 2.82 Å (122° apart). O8 has 2 U at 2.08 and 2.10 Å (178° apart). O10 and O12 have 3 U (1 at 2.01 and 2 at 2.37 to 2.42 Å). O13 and O15 have 3 U at 2.10 to 2.40 Å. The shortest U–U distance is 3.79 Å.", "DFT ends in this structure both from the starting structure and from a learned potential's guess.", "Formation energy: −3.101 eV per atom, from α-U (space group Cmcm) and O₂ molecules.", "Magnetism: no moments survive from a start with parallel spins.", "Band gap (SCAN): 1.79 eV, direct, at Γ. The conduction bands are as low at the zone-boundary point k = (0, 0, 0.5), to within 0.01 eV. Spin–orbit coupling, which is left out, may narrow this gap, as it does those of UO₃'s forms by 0.4 to 1.0 eV (Wei et al., 2025). Here k is in the reciprocal axes of the conventional cell."]}, "run_times": {"this_calculation": ["The learned potential PET-OMat, first guess at the structure, which DFT may not use (40 atoms): 12 s on 4 vCPUs (Intel Xeon).", "VASP, SCAN single point, 3 runs (40 atoms): from 27 min to 29 min (both of those: 8 k-points, spin-polarised, light settings) on 16 vCPUs (AMD EPYC), summing to 82 min.", "The learned potential PET-OMat, finite-difference Hessian to precondition DFT's relaxation, 3 runs (40 atoms): 19 to 21 s each on 4 vCPUs, summing to 59 s.", "VASP, SCAN relaxation, unconverged (40 atoms, 8 k-points, 26 steps): 3.3 h on 16 vCPUs (AMD EPYC).", "VASP, SCAN relaxation, 2 runs (40 atoms, 8 k-points): 73 min (15 steps) and 2.5 h (26 steps) on 16 vCPUs (AMD EPYC).", "VASP, SCAN single point with band energies (40 atoms, 20 k-points, bands at 78 k-points): 50 min on 16 vCPUs (AMD EPYC).", "Together these used 147 vCPU-hours."]}}